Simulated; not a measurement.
{"formula": "BaIn2O4", "space_group": "P2_1/c", "property": "effective masses", "method": {"name": "r²SCAN without spin–orbit coupling or phonons, as the bare bands' conductivity masses, averaged over each edge's carriers at 300 K", "program": "The DFT code and BoltzTraP2 26.3.1", "known_error": "In our tests against HSE06 with spin–orbit coupling, r²SCAN's mean masses were 8% off for the electrons of 12 semiconductors and 13% off for the holes of nine, which were mostly too light."}, "notes": ["A carrier's mass is the harmonic mean over directions.", "The distance to the next band is the least at one k-point, among the states within 0.1 eV of the edge.", "Values are capped at 50 mₑ. A heavier mass is only rough, and the interpolation's noise can make it far too light.", "The remaining notes are on the crystal's structure and ground state.", "The gap of an oxide of Zn, Cd, In or tetravalent Sn in r²SCAN is often half the real one."], "caution": "The crystal's structure or ground state is in some doubt; see the notes after the results.", "structure": {"cell": {"a": 10.424, "b": 5.847, "c": 14.478, "beta": 110.06}, "sites": [["Ba", "4e", 0.0799, 0.2438, 0.4384], ["Ba", "4e", 0.2461, 0.7436, 0.3092], ["In", "4e", 0.0821, 0.2433, 0.1864], ["In", "4e", 0.2729, 0.7496, 0.5701], ["In", "4e", 0.3784, 0.2457, 0.6929], ["In", "4e", 0.4445, 0.2462, 0.4462], ["O", "4e", 0.0089, 0.0175, 0.2677], ["O", "4e", 0.0914, 0.6948, 0.4463], ["O", "4e", 0.1881, 0.0419, 0.6149], ["O", "4e", 0.2155, 0.5069, 0.6543], ["O", "4e", 0.2833, 0.2025, 0.8168], ["O", "4e", 0.367, 0.5755, 0.9803], ["O", "4e", 0.419, 0.0523, 0.065], ["O", "4e", 0.4614, 0.5958, 0.1917]], "relaxed_in": "r²SCAN", "starting_structure": "a calculated one from the Materials Project"}, "values": {"electron_mass_mₑ": 0.29, "electron_masses_by_direction_mₑ": {"along b": 0.28, "at 12° from a": 0.29, "at 12° from the normal to the ab plane": 0.31}, "electron_density_of_states_mass_mₑ": 0.29, "effective_density_of_conduction_states_at_300_K_per_cm3": 3.9e+18, "conduction_bottom_at": "Γ", "distance_to_the_next_conduction_band_eV": 1.14, "hole_mass_mₑ": 2.1, "hole_masses_by_direction_mₑ": {"along b": 0.69, "at 17° from c": "over 50", "at 17° from the normal to the bc plane": "over 50"}, "hole_density_of_states_mass_mₑ": 5.4, "effective_density_of_valence_states_at_300_K_per_cm3": 3.2e+20, "valence_top_at": "Γ", "distance_to_the_next_valence_band_eV": 0.0}, "ground_state": {"method": "r²SCAN", "program": "dft", "energy_above_hull_meV_per_atom": 20, "magnetic_order": "none"}, "notes_on_the_results": {"notes": ["Holes, whose edge lies at Γ: 0.69 mₑ along b, 60 at 17° from c and 170 at 17° from the normal to the bc plane, with a harmonic mean of 2.05. Their density-of-states mass, with all bands and valleys, is 5.43 mₑ. At the edge's own wavevector, the next band lies 0.02 eV lower. Among the states within 0.1 eV of the edge, that vertical distance falls to zero.", "The remaining notes are on the crystal's structure and ground state.", "The crystal lies 20 meV per atom above another structure of this formula, one from OQMD in space group P2_1/m."]}, "run_times": {"this_property": ["r²SCAN single point with band energies, 6 runs (56 atoms, 12 k-points): from 24 s (bands at 25 k-points) to 3.0 min (bands at 252 k-points) on 16 vCPUs, summing to 11 min.", "BoltzTraP2, band interpolation and Boltzmann transport (56 atoms, 11 bands, 448 irreducible k-points): 15 s on 4 vCPUs (AMD EPYC).", "Together these used 3.0 vCPU-hours."]}}